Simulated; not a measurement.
{"property": "XPS core-level shifts at a defect", "host": "4H-SiC", "formula": "SiC", "space_group": "P6_3mc", "defect": "Ge on a site of Si next to Ti on a site of Si", "symbol": "Ge_Si–Ti_Si(0)", "charge": 0, "series": ["Core-level shifts of Ge in 4H-SiC", "Core-level shifts of Ti in 4H-SiC", "Core-level shifts of the host's atoms around a guest on a site of Si next to Ti on a site of Si in 4H-SiC"], "method": "Every value is calculated by DFT, and not measured, in the plane-wave PAW program VASP 6.6.1. The cell has 160 sites, on a lattice from r²SCAN in our DFT code, with one mean-value k-point, a cutoff of 410 eV, a finer grid for the density than usual and the PAW files C, Ge_d_GW, Si_GW and Ti_sv. The start is the lowest state of this charge in an earlier search of many sites, shapes and spins, in r²SCAN and HSE06. Its relaxation is in the meta-GGA r²SCAN, as a closed shell. That state's bonds, charges and core levels are used to choose at most three atoms, within 5.5 Å of the defect. On that structure, r²SCAN, the screened hybrid HSE06 and the GGA PBEsol give each one's binding energy as the difference of two total energies (ΔSCF), without and with a whole core hole. Its electron leaves the cell, the valence electrons relax, and the atoms and the other core electrons are held. The hole has no spin, and there is no spin–orbit coupling. Such an energy holds a constant of the PAW file, so only its shift is given, from a reference in the same supercell. Our own code aligns each cell with the perfect one by its far atoms' core levels, and takes out the potential of a charged defect's images, as Kumagai and Oba's point charges (Phys. Rev. B 89, 195205) in the crystal's calculated static permittivity. Bader charges are from critic2, with the smooth valence density summed in the whole density's basins, so they can differ from all-electron ones. The warm-ups start from neutral atoms' density, which in a charged cell draws a harmless warning from VASP's mixer (BRMIX).", "definitions": "A positive shift is to a higher binding energy. It's that between two peaks of one sample, with one Fermi level, in the limit of few defects. A defect that moves the Fermi level also moves all the peaks together, which isn't counted. A charged defect's own potential is counted, with no screening by free carriers or by a nearby defect of the other sign. The initial-state part is from the Kohn–Sham core level in the ground state, and the screening part is the rest, which is negative where the electrons screen the hole better than at the reference. The final state is the one that an SCF with a closed shell reached, and there are no satellites, widths or intensities. Few atoms lie beside a dilute defect, so a shift doesn't show that its peak could be seen. A small v is a vacancy.", "lab_check": "This method missed its lab check, whose mark was a mean miss of 25%. On 36 shifts of a host's atom with one or two known bonds changed, r²SCAN's mean miss was 0.63 eV, or 56% of the measured shifts' mean size (59% in HSE06 and 52% in PBEsol). Of the 34 that were measured at 0.3 eV or more, it gave 33 the right sign and 1 almost no shift, but it gave the smaller shift of Si–H in silicon the wrong sign. All are lines of O, C, Si, Ge or As, so no metal's line was checked, and none was measured at a lone defect in a bulk crystal. They are of the same bond at a surface, at an interface or in a film, where its strain, screening and charge differ. Our shift was too large in 13 of the 14 where our defect was charged (mostly O–H), and too small in 15 of the 22 where it was neutral. On 6 shifts between two forms of a guest, mostly in heavily doped or implanted samples, r²SCAN's mean miss was 2.55 eV (89%), with every sign right. Most of that miss is from two shifts in SiO₂ between forms of opposite charge, which it made about 2.5 times too large.", "known_error": "In our tests in r²SCAN, a cell about twice as large moved 35 shifts at 16 charged defects by a mean 0.02 eV (1.5% of their mean size) and at most 0.08, and 12 shifts at 6 neutral ones by a mean 0.04 eV (6%) and at most 0.15, at a deep defect in silicon. A cutoff of 600 eV with harder PAW files for the light elements moved 20 shifts by a mean 0.01 eV (0.7%). Like atoms' core levels in the perfect cells differ by up to 0.04 eV, and mostly by under 0.01, so a shift of under 0.1 eV means little. Searching 61 defects again, with three times the random moves, found a lower state at 7 of their 183 stable charges (4%).", "lines": [{"line": "Ge 2p", "atom": "Ge1", "which": "the defect's own Ge", "neighbours_in_r²SCAN": "4 C at 1.95 to 1.97 Å", "Bader_charge_in_r²SCAN_e": 1.49, "against": "the line of Ge_Si(0) in the same crystal", "shift_eV": {"r²SCAN": 0.01, "HSE06": 0.01, "PBEsol": 0.01}, "agreement_between_methods": "The three methods agree that it's within 0.1 eV of zero. They span 0.00 eV.", "parts_in_r²SCAN_eV": {"initial_state": 0.03, "screening": -0.02}, "alignment_and_images_included_in_r²SCAN_eV": 0.01, "reference_sites_in_r²SCAN": [{"neighbours": "4 C at 1.96 Å", "Bader_charge_e": 1.49}]}, {"line": "Ti 2p", "atom": "Ti2", "which": "the defect's own Ti", "neighbours_in_r²SCAN": "4 C at 2.00 to 2.01 Å", "Bader_charge_in_r²SCAN_e": 1.79, "against": "the line of Ti_Si(0) in the same crystal", "shift_eV": {"r²SCAN": -0.04, "HSE06": -0.04, "PBEsol": -0.04}, "agreement_between_methods": "The three methods agree that it's within 0.1 eV of zero. They span 0.00 eV.", "parts_in_r²SCAN_eV": {"initial_state": -0.04, "screening": 0.0}, "alignment_and_images_included_in_r²SCAN_eV": -0.03, "reference_sites_in_r²SCAN": [{"neighbours": "4 C at 2.00 to 2.02 Å", "Bader_charge_e": 1.79}]}, {"line": "C 1s", "atom": "C3", "which": "the C whose bonds the defect changes most, or one of several such, which is on or near a site of its own, 2.0 Å from the nearest part of the defect", "neighbours_in_r²SCAN": "2 Si at 1.86 Å, 1 Ge at 1.95 Å and 1 Ti at 2.01 Å", "Bader_charge_in_r²SCAN_e": -2.23, "against": "the line of C on the same kind of site in the perfect crystal", "shift_eV": {"r²SCAN": -0.37, "HSE06": -0.36, "PBEsol": -0.34}, "shift_from_the_mean_line_of_all_its_sites_eV": {"r²SCAN": -0.35, "HSE06": -0.33, "PBEsol": -0.31}, "agreement_between_methods": "The three methods agree on the sign. They span 0.03 eV, or 8% of their mean size.", "parts_in_r²SCAN_eV": {"initial_state": -0.15, "screening": -0.22}, "alignment_and_images_included_in_r²SCAN_eV": -0.01, "reference_sites_in_r²SCAN": [{"share": 0.5, "neighbours": "4 Si at 1.88 to 1.90 Å", "Bader_charge_e": -2.77, "shift_from_the_mean_eV": -0.03}, {"is_this_atom's": true, "share": 0.5, "neighbours": "4 Si at 1.89 Å", "Bader_charge_e": -2.77, "shift_from_the_mean_eV": 0.03}]}], "structure_in_r²SCAN": {"shape": "One Ge lies on a 4-fold site of Si, with 4 C at 1.95 to 1.97 Å. One Ti lies on a 4-fold site of Si, with 4 C at 2.00 to 2.01 Å. Those two atoms are 3.15 Å apart. The site of Si that holds Ge is of kind 2 of 2, which has 4 C at 1.89 to 1.90 Å in the perfect crystal. The site of Si that holds Ti is of kind 1 of 2, which has 4 C at 1.88 to 1.89 Å in the perfect crystal.", "largest_force_eV_per_Å": 0.02, "triplet_above_the_closed_shell_at_this_structure_and_k_point_eV": 2.9, "nearest_and_most_shifted_atoms": {"columns": "atom, x, y and z (Å from the defect's middle), Bader charge (e), and initial-state shift (eV; C 1s, Ge 2p, Si 2p and Ti 2p) from its own site in the perfect crystal, or for one of the defect's own atoms from its reference", "rows": ["Ge1 0.776 0.447 1.298 +1.49 +0.03", "Ti2 -0.776 -0.447 -1.298 +1.79 -0.04", "C3 -0.836 -0.484 0.715 -2.23 -0.15", "C4 2.369 -0.478 0.639 -2.47 +0.15", "C5 0.770 2.290 0.639 -2.47 +0.15", "C6 0.771 0.444 3.265 -2.46 +0.15", "C7 -2.430 -1.401 -1.894 -2.55 -0.36", "C8 0.883 -1.397 -1.890 -2.55 -0.35", "C9 -0.771 1.466 -1.890 -2.55 -0.35", "C10 -0.771 -0.444 -4.346 -2.76 +0.18", "Si11 -2.337 -1.347 -3.756 +2.77 +0.01", "Si12 -0.772 1.361 -3.755 +2.77 +0.01", "Si13 0.792 -1.347 -3.756 +2.77 +0.02", "Si14 2.314 3.125 1.293 +2.77 -0.03", "Si15 3.865 0.440 1.294 +2.77 -0.02", "Si16 2.318 -2.234 1.294 +2.77 -0.03"]}, "references": {"Ge_Si(0)": "One Ge lies on a 4-fold site of Si, with 4 C at 1.96 Å. The site of Si that holds Ge is of kind 2 of 2, which has 4 C at 1.89 to 1.90 Å in the perfect crystal.", "Ti_Si(0)": "One Ti lies on a 4-fold site of Si, with 4 C at 2.00 to 2.02 Å. The site of Si that holds Ti is of kind 1 of 2, which has 4 C at 1.88 to 1.89 Å in the perfect crystal."}, "primitive_cell_Å": ["3.0779 0.0000 0.0000", "-1.5390 2.6655 0.0000", "0.0000 0.0000 10.0772"], "supercell_matrix": [[0, 4, 0], [2, -1, -1], [-5, -2, 0]], "nearest_image_Å": 12.3}, "run_times": ["r²SCAN relaxation in VASP, with core levels and a triplet's single point, 3 runs (160 atoms): 444 to 561 s each on 16 vCPUs (AMD EPYC, Intel Xeon).", "r²SCAN relaxation of the perfect cell in VASP, with core levels (160 atoms): 178 s on 16 vCPUs (AMD EPYC).", "r²SCAN single point in VASP, and its Bader charges in critic2, 4 runs (160 atoms): 349 to 489 s each on 16 vCPUs (AMD EPYC).", "r²SCAN single points without a core hole and with each, in VASP, from a semilocal warm-up, 4 runs (160 atoms): 279 to 1,024 s each on 16 vCPUs (AMD EPYC, Intel Xeon).", "HSE06 single point without a core hole, in VASP, from a semilocal warm-up, 4 runs (160 atoms): 427 to 897 s each on 16 vCPUs (AMD EPYC).", "HSE06 single point with a core hole, in VASP, from a semilocal warm-up, 7 runs (160 atoms): 405 to 1,223 s each on 16 vCPUs (AMD EPYC, Intel Xeon).", "PBEsol single points without a core hole and with each, in VASP, from a semilocal warm-up, 4 runs (160 atoms): 99 to 511 s each on 16 vCPUs (AMD EPYC, Intel Xeon).", "PBEsol single point without a core hole, in VASP, from a semilocal warm-up (160 atoms): 79 s on 16 vCPUs (AMD EPYC)."]}